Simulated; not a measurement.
{"formula": "BaV(BO3)2", "space_group": "R-3", "property": "dielectric response", "method": {"name": "r²SCAN+U (U = 1 eV on V) finite displacements for the vibrations and the Born charges, by forces and Berry phases, and HSE06 perturbation theory for the electronic permittivity, at 0 K, in its magnetic order", "program": "dft", "known_error": "In our tests of this method on magnetic insulators in which HSE06 gave a value, most of them with a U, the electronic permittivity was typically 5% from the measured one (12 crystals, whose mean errors reached 10%), and the static one typically 7% (15, many measured at room temperature, whose mean errors reached 21%)."}, "notes": ["Perturbation theory here doesn't take r²SCAN with spin, so the electronic permittivity is HSE06's, on the same structure.", "The indices and the reflectance, at normal incidence, hold well below the gap and above the vibrations, and the polarisability is by Clausius and Mossotti's relation. A single permittivity is a mean over directions, and the single index and the reflectance follow from the mean electronic permittivity. The principal indices are listed lowest first, and the birefringence is their spread.", "Tensors have x along a and y in the plane of a and b, and a Born tensor is that of the atom at its site's listed position, with a row for each direction of the field.", "The listed frequencies are harmonic, at Γ and transverse, with each degenerate set given once. Stability away from Γ wasn't calculated.", "The remaining notes are on the crystal's structure and ground state.", "r²SCAN+U can choose the wrong magnetic order, or give one to a crystal that really has none.", "A U can give moments to a compound with one d electron that really has none, as it does the metal SrVO₃, and VO₂, whose ions really pair."], "caution": "Some of these results are doubtful; see the notes after them.", "values": {"static_permittivity": 15.4, "electronic_permittivity": 3.81, "ionic_permittivity": 11.6, "refractive_index": 1.95, "principal_refractive_indices": [1.786, 2.029, 2.029], "birefringence": 0.243, "reflectance_below_the_gap": 0.104, "electronic_polarisability_Å3_per_formula_unit": 13.6, "static_permittivity_tensor": [[16.6, 0, 0], [0, 16.6, 0], [0, 0, 13.0]], "electronic_permittivity_tensor": [[4.12, 0, 0], [0, 4.12, 0], [0, 0, 3.19]], "born_charges_e": [{"site": "Ba", "mean": 2.85, "tensor": [[2.69, -0.05, 0], [0.05, 2.69, 0], [0, 0, 3.16]]}, {"site": "V", "mean": 5.47, "tensor": [[6.11, -0.43, 0], [0.43, 6.11, 0], [0, 0, 4.18]]}, {"site": "B", "mean": 2.73, "tensor": [[3.82, 0.18, 0], [-0.18, 3.82, 0], [0, 0, 0.54]]}, {"site": "O", "mean": -2.29, "tensor": [[-3.29, -0.87, -0.88], [-0.91, -2.19, -0.26], [-0.54, -0.04, -1.4]]}], "infrared_active_frequencies_cm-1": [95, 108, 217, 280, 343, 420, 611, 722, 1012, 1220], "permittivity_that_each_adds": [2.54, 2.0, 0.19, 0.9, 4.5, 0.4, 0.1, 0.11, 0.02, 0.84], "other_optical_frequencies_cm-1": [118, 124, 303, 390, 618, 746, 1035, 1184], "highest_polar_longitudinal_frequency_cm-1": 1418}, "structure": {"cell": {"a": 5.019, "c": 16.246}, "sites": [["Ba", "3a", 0, 0, 0], ["V", "3b", 0, 0, 0.5], ["B", "6c", 0, 0, 0.2321], ["O", "18f", 0.0218, 0.4733, 0.9029]], "relaxed_in": "r²SCAN+U (U = 1 eV on V)", "starting_structure": "a calculated one from the Alexandria database"}, "ground_state": {"method": "r²SCAN+U", "program": "dft", "energy_above_hull_meV_per_atom": 41, "magnetic_order": "ferromagnetic", "kind_of_order_is_decided_in_this_method": false}, "notes_on_the_results": {"notes": ["Of the 11.6 that the ions add to the mean permittivity, 4.50 comes from the vibration at 343 cm⁻¹ (kinetic energy 60% V and 39% O), 2.54 from that at 95 cm⁻¹ (49% Ba and 40% O) and 2.00 from that at 108 cm⁻¹ (55% Ba, 26% O and 14% V). The polar vibrations' mean frequency, weighted by what each adds and taken over inverse squares, is 151 cm⁻¹.", "The lowest optical vibration's kinetic energy is 49% Ba and 40% O, and the highest one's 75% B and 24% O.", "Where the gap without exact exchange is narrow or closed, as it is here, HSE06's electronic permittivity can be far off.", "The structure's symmetry forbids piezoelectricity.", "For comparison, the crystal was relaxed again and calculated wholly in PBEsol, with a U of 2.4 eV on V. Its volume there is 0.9% smaller. Its gap on the k-mesh is then 1.09 eV. That gives a mean electronic permittivity of 4.65 and a static one of 17.0, with the lowest vibration at 89 cm⁻¹. That relaxation, and any run in PBEsol with phonons or Berry phases, count in this record's times, but not in its values.", "The remaining notes are on the crystal's structure and ground state.", "The magnetic order is undecided, since the lowest states are too close to rank with confidence.", "The gap depends on the order: in r²SCAN+U and on the same k-points, another state, with opposed spins and no net moment, has a gap that is 0.09 eV wider."]}, "run_times": {"this_property": ["r²SCAN+U finite-difference Γ-point phonons with their ground state (10 atoms, 200 k-points, spin-polarised): 3.6 min on 16 vCPUs (Intel Xeon).", "r²SCAN+U single point with Berry-phase polarisation, 11 runs (10 atoms, 8×8×8 k-mesh, spin-polarised): 6 to 82 s each on 16 vCPUs, summing to 10 min.", "HSE06 single point (10 atoms, 81 k-points, spin-polarised): 15 min on 16 vCPUs (Intel Xeon).", "HSE06 DFPT permittivity and Born charges with their ground state (10 atoms, 81 k-points, further k-points of its own for the field's response, spin-polarised): 87 s on 32 vCPUs (Intel Xeon).", "PBEsol+U single point, 5 runs (10 atoms, spin-polarised): from 5 s (50 k-points, light settings) to 14 s (400 k-points) on 4 vCPUs (AMD EPYC), summing to 37 s.", "PBEsol+U search for the lowest filling of the orbitals, 2 runs (10 atoms, 25 k-points, spin-polarised, light settings): 6 to 35 s each on 4 vCPUs (AMD EPYC).", "PBEsol+U relaxation (10 atoms, 81 k-points, spin-polarised, 6 steps): 13 s on 4 vCPUs (AMD EPYC).", "PBEsol+U single point with band energies (10 atoms, 400 k-points, bands at 139 k-points, spin-polarised): 14 s on 16 vCPUs (AMD EPYC).", "PBEsol+U single point with band energies, 2 runs (10 atoms, 400 k-points, spin-polarised): 15 s (bands at 38 k-points) and 17 s (bands at 51 k-points) on 4 vCPUs (AMD EPYC).", "PBEsol+U DFPT Γ-point phonons, permittivity and Born charges with their ground state (10 atoms, 200 k-points, further k-points of its own for the field's response, spin-polarised): 27 s on 16 vCPUs (AMD EPYC).", "Together these used 8.6 vCPU-hours."]}}